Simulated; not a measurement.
{"material": "amorphous SiO₂/largely crystalline HfO₂ with an oxide layer of 75% P and 25% Po", "family": "dipole layers between amorphous silica and largely crystalline hafnia", "design": {"dopant": "P", "codopant": "Po", "share": 25}, "added_cations_1e14_per_cm2": {"P": 5.44, "Po": 1.81}, "method": "Learned potentials made this structure. NEP89 quenched the two films, and PET-MAD relaxed them, and then, with every mass set to 25 u, melted the middle of the stack at 5000 K, held it at 3200 K for 4.5 ps, cooled it to 1400 K in 9 ps and then to 100 K, and relaxed it. r²SCAN at 500 eV (PAW, Γ point, dipole correction) then relaxed it for up to 12 steps, towards 0.12 eV/Å. Atoms tagged 0 stayed where the potentials put them, and those tagged 2 moved as one body. The undoped stacks' and crystalline oxides' values were calculated beforehand in the DFT code, with the same PAW files. A threshold shift is the vacuum step of a blank, which is the same stack with a layer of HfO₂, less this stack's. In trials with P alone, no chain of bonds joined the silica to the hafnia in 3 of 16 cells. The shift of such a cell is that of two separate faces with the oxide between them, and not of a bonded gate stack.", "check_against_measurements": "This method missed its check: for six elements, differences between mean shifts were 0.32 V off, where 0.25 was allowed and predicting no change gives 0.44. That supports a large change's direction, and not its size. The other quantities are unchecked. No measured shift was compared for P. No measured shift was compared for Po.", "limits": "There is no silicon channel, gate metal or fixed charge, and the layer was put at the interface by hand. The potentials have no explicit long-range electrostatics. PET-MAD's energies favour large dipoles more than r²SCAN's do, so it probably exaggerates differences between layers. The slab's free faces can set its gap. The melt's height is fixed by an assumed volume for each oxide, which the added thickness mostly repeats.", "note": "This is one small glass. Its step scatters from glass to glass by 0.6 to 1.2 V, depending on the layer, so only the mean of many is a prediction. A state's shares are as the DFT code divides it among the atoms, and another division would give other shares.", "zero_of_the_shifts": "The blank only adds HfO₂ to HfO₂, which should shift nothing, yet its vacuum step lies 0.26 ± 0.05 V from that of the stack with no layer, for an unknown cause. So the zero of these shifts is unsure by about that much, and those from the blank were mostly more negative than the measured ones.", "threshold_shift_of_all_cells_V": {"mean": -1.216, "standard_error": 0.086, "cells": 121, "mean_from_the_stack_with_no_layer": -0.967}, "r2SCAN": {"vacuum_step_hafnia_less_silica_eV": 0.621, "slab_gap_eV": 1.947, "highest_filled_state_shares": {"Si": 0.0, "O": 0.95, "Hf": 0.05, "P": 0.0, "Po": 0.0}, "lowest_empty_state_shares": {"Si": 0.04, "O": 0.41, "Hf": 0.01, "P": 0.0, "Po": 0.53}, "threshold_shift_V": -2.026, "largest_force_left_eV_per_angstrom": 0.165, "dopants": {"P": {"effective_coordination_number": 3.96, "oxygen_bond_angstrom": 1.537, "share_of_its_oxygens_on_Si": 0.17, "share_of_its_oxygens_on_Hf": 0.65}, "Po": {"effective_coordination_number": 4.01, "oxygen_bond_angstrom": 2.084, "share_of_its_oxygens_on_Si": 0.44, "share_of_its_oxygens_on_Hf": 0.22}}, "Si_O_Si_bridges": 44, "oxygens_on_one_Si": 8, "O_O_bonds": 0}, "structure_from_the_learned_potentials": {"cell_angstrom": [10.5, 10.5, 30.0], "elements": "Si O Si O O Si Si O Si O O O O Si O Si O O O O Si O Si O O Si Si Si O O O O Si O O Si O O O Si O O O Si O Si O O O O O O O Si Si O O O O O O O Si Si Si O Si O O Si O O O Hf O O O Hf Hf O Hf O O O O O O O O O O Hf O O O Hf O O O Hf O O O O O Hf O O O Hf O Hf O Hf Hf O Hf O O O O O Hf Hf O Hf Hf O O O Hf O Hf Hf O O Hf O O O Hf O Hf Hf P P O O O O O Po Po O P O O P O O O O O P P O O O O O O", "tags": "000011000110111111111010000111101010110101001101010011001110000000001100122111212212122122211111112122112221221221221211122211112212211221222111111111111111111111111111111", "positions_angstrom": [[4.75, 7.036, 8.565], [2.42, 5.132, 5.819], [0.911, 1.338, 6.084], [9.968, 1.146, 5.315], [8.825, 1.238, 11.874], [7.334, 5.658, 9.176], [4.015, 5.354, 6.197], [6.361, 6.863, 8.775], [9.177, 10.267, 5.748], [10.413, 8.25, 9.94], [6.703, 10.303, 11.419], [8.077, 5.046, 7.918], [6.47, 8.933, 14.668], [5.1, 10.359, 11.232], [6.468, 4.485, 9.917], [0.457, 8.696, 11.43], [1.386, 4.604, 12.992], [9.738, 8.489, 12.466], [4.859, 0.842, 9.838], [2.275, 8.684, 9.166], [1.447, 4.674, 9.319], [4.184, 5.686, 7.806], [3.073, 8.139, 10.462], [8.884, 2.545, 8.03], [4.571, 6.675, 5.409], [6.017, 2.934, 6.172], [1.333, 4.062, 6.413], [7.408, 1.225, 11.092], [1.927, 7.953, 11.604], [8.995, 7.267, 14.698], [4.26, 9.133, 10.742], [9.097, 10.41, 7.388], [9.418, 5.158, 11.085], [2.568, 8.235, 5.428], [4.717, 10.234, 12.874], [8.727, 3.839, 7.056], [0.747, 10.271, 11.698], [7.287, 1.303, 9.468], [7.56, 3.459, 5.967], [9.04, 7.204, 13.104], [10.188, 4.301, 6.419], [8.372, 4.065, 11.682], [1.618, 2.688, 5.578], [0.97, 7.788, 8.781], [1.357, 6.235, 8.935], [10.335, 1.041, 11.306], [4.386, 8.223, 7.505], [0.731, 2.324, 11.682], [6.209, 0.022, 7.424], [9.999, 0.774, 9.768], [0.701, 8.116, 7.246], [10.209, 9.089, 5.228], [0.036, 4.454, 10.14], [5.116, 8.965, 13.872], [6.171, 10.5, 5.794], [0.667, 1.459, 7.684], [8.514, 6.155, 10.169], [6.435, 2.448, 11.697], [3.967, 6.881, 9.982], [5.818, 1.536, 5.332], [7.659, 10.104, 5.218], [1.819, 3.884, 7.934], [4.148, 8.184, 5.882], [5.887, 1.155, 8.533], [1.2, 8.951, 5.942], [4.926, 4.071, 5.779], [9.696, 1.158, 8.274], [5.078, 9.391, 5.292], [9.867, 5.988, 12.404], [6.778, 4.008, 11.423], [1.77, 10.483, 5.954], [5.759, 2.565, 7.742], [5.966, 7.027, 16.956], [4.326, 2.508, 24.358], [0.326, 9.512, 22.77], [6.875, 4.298, 21.166], [3.769, 1.107, 17.637], [5.635, 9.272, 20.403], [6.992, 7.758, 23.255], [1.639, 7.764, 21.107], [4.329, 6.006, 24.357], [3.183, 0.758, 24.78], [1.533, 3.47, 15.791], [5.625, 7.756, 24.727], [0.406, 5.923, 16.079], [0.328, 6.01, 22.769], [5.576, 9.51, 22.771], [4.599, 5.426, 18.087], [0.373, 4.258, 24.724], [8.102, 2.508, 22.966], [8.104, 6.008, 22.964], [0.159, 2.823, 20.623], [4.924, 7.683, 19.246], [6.652, 0.737, 21.058], [1.073, 2.315, 18.835], [8.003, 6.074, 20.665], [6.95, 1.13, 15.885], [1.318, 0.77, 21.028], [8.432, 4.258, 24.777], [0.67, 6.024, 20.559], [5.574, 2.509, 22.771], [3.184, 7.759, 24.779], [4.012, 2.548, 20.13], [9.608, 7.308, 20.609], [0.323, 2.507, 22.767], [9.578, 2.507, 24.354], [3.182, 4.259, 24.782], [10.162, 8.793, 17.186], [5.624, 4.257, 24.727], [9.58, 9.507, 24.358], [6.527, 9.92, 18.747], [9.577, 6.007, 24.354], [0.376, 0.759, 24.726], [0.313, 2.472, 16.907], [1.741, 4.258, 23.254], [2.854, 9.509, 22.967], [2.873, 1.099, 19.418], [5.576, 6.008, 22.77], [6.925, 7.774, 21.177], [5.374, 3.478, 16.328], [1.574, 4.276, 21.146], [8.434, 0.76, 24.782], [4.328, 9.508, 24.356], [6.991, 0.758, 23.256], [8.908, 2.106, 20.327], [0.451, 9.363, 20.653], [1.856, 5.207, 14.877], [8.888, 1.039, 17.466], [2.851, 2.509, 22.969], [2.855, 6.007, 22.967], [5.531, 1.791, 17.192], [5.624, 0.76, 24.729], [1.741, 0.757, 23.252], [4.926, 5.318, 16.003], [6.551, 2.258, 18.788], [8.103, 9.508, 22.973], [1.743, 7.758, 23.253], [6.831, 6.041, 19.07], [8.434, 7.755, 24.781], [0.375, 7.759, 24.725], [6.99, 4.258, 23.253], [9.591, 4.682, 20.533], [8.027, 0.665, 19.33], [5.869, 2.64, 20.664], [8.476, 0.979, 15.943], [6.185, 6.379, 13.176], [5.89, 5.099, 12.322], [1.4, 9.761, 18.737], [2.094, 8.802, 16.567], [7.473, 7.002, 12.59], [3.906, 10.176, 20.278], [8.084, 8.27, 16.222], [2.476, 3.242, 12.15], [0.934, 0.479, 16.601], [10.16, 5.665, 17.382], [9.82, 4.161, 17.496], [8.843, 10.126, 15.308], [2.676, 7.931, 15.421], [3.221, 6.661, 16.094], [3.738, 4.769, 14.473], [3.805, 8.84, 14.863], [5.083, 7.462, 12.987], [2.618, 4.211, 10.372], [0.91, 9.624, 17.27], [5.556, 6.581, 18.418], [6.358, 5.947, 14.6], [0.632, 6.03, 18.527], [9.337, 2.094, 15.368], [9.246, 9.811, 19.941], [8.863, 6.48, 17.387], [1.739, 7.433, 14.358]]}, "structure_after_r2SCAN": {"cell_angstrom": [10.5, 10.5, 30.0], "elements": "Si O Si O O Si Si O Si O O O O Si O Si O O O O Si O Si O O Si Si Si O O O O Si O O Si O O O Si O O O Si O Si O O O O O O O Si Si O O O O O O O Si Si Si O Si O O Si O O O Hf O O O Hf Hf O Hf O O O O O O O O O O Hf O O O Hf O O O Hf O O O O O Hf O O O Hf O Hf O Hf Hf O Hf O O O O O Hf Hf O Hf Hf O O O Hf O Hf Hf O O Hf O O O Hf O Hf Hf P P O O O O O Po Po O P O O P O O O O O P P O O O O O O", "tags": "000011000110111111111010000111101010110101001101010011001110000000001100122111212212122122211111112122112221221221221211122211112212211221222111111111111111111111111111111", "positions_angstrom": [[4.75, 7.036, 8.565], [2.42, 5.132, 5.819], [0.911, 1.338, 6.084], [9.968, 1.146, 5.315], [8.821, 1.263, 11.855], [7.338, 5.661, 9.175], [4.015, 5.354, 6.197], [6.361, 6.863, 8.775], [9.177, 10.267, 5.748], [10.41, 8.273, 9.91], [6.656, 10.327, 11.434], [8.077, 5.046, 7.918], [6.274, 9.0, 14.543], [5.065, 10.352, 11.16], [6.484, 4.47, 9.884], [0.431, 8.73, 11.408], [1.223, 4.771, 12.802], [9.618, 8.556, 12.331], [4.835, 0.86, 9.808], [2.281, 8.685, 9.14], [1.452, 4.675, 9.338], [4.184, 5.686, 7.806], [3.081, 8.134, 10.432], [8.884, 2.545, 8.03], [4.571, 6.675, 5.409], [6.017, 2.934, 6.172], [1.333, 4.062, 6.413], [7.392, 1.232, 11.105], [1.918, 7.986, 11.564], [8.75, 7.508, 14.593], [4.353, 9.068, 10.599], [9.097, 10.41, 7.388], [9.399, 5.193, 11.117], [2.568, 8.235, 5.428], [4.537, 10.241, 12.737], [8.727, 3.839, 7.056], [0.747, 10.288, 11.691], [7.28, 1.282, 9.472], [7.56, 3.459, 5.967], [8.87, 7.329, 13.027], [10.188, 4.301, 6.419], [8.34, 4.099, 11.692], [1.618, 2.688, 5.578], [0.97, 7.788, 8.781], [1.351, 6.233, 8.92], [10.354, 1.085, 11.324], [4.386, 8.223, 7.505], [0.792, 2.324, 11.735], [6.209, 0.022, 7.424], [10.024, 0.827, 9.774], [0.701, 8.116, 7.246], [10.209, 9.089, 5.228], [0.03, 4.492, 10.172], [4.917, 8.988, 13.77], [6.171, 10.5, 5.794], [0.667, 1.459, 7.684], [8.507, 6.171, 10.162], [6.414, 2.462, 11.679], [3.929, 6.838, 9.959], [5.818, 1.536, 5.332], [7.659, 10.104, 5.218], [1.819, 3.884, 7.934], [4.148, 8.184, 5.882], [5.887, 1.155, 8.533], [1.2, 8.951, 5.942], [4.926, 4.071, 5.779], [9.696, 1.158, 8.274], [5.078, 9.391, 5.292], [9.731, 6.076, 12.44], [6.752, 4.019, 11.407], [1.77, 10.483, 5.954], [5.759, 2.565, 7.742], [5.701, 7.219, 16.685], [3.939, 2.838, 24.14], [-0.061, 9.842, 22.551], [6.485, 4.644, 20.936], [3.395, 1.232, 17.47], [5.309, 9.64, 20.158], [6.605, 8.088, 23.037], [1.264, 8.093, 20.877], [3.942, 6.336, 24.138], [2.796, 1.088, 24.561], [1.24, 3.623, 15.548], [5.238, 8.086, 24.509], [0.106, 6.075, 15.868], [-0.059, 6.34, 22.551], [5.189, 9.84, 22.553], [4.346, 5.693, 17.934], [-0.014, 4.588, 24.506], [7.715, 2.838, 22.748], [7.717, 6.338, 22.746], [-0.134, 3.11, 20.417], [4.676, 8.06, 18.899], [6.292, 1.052, 20.813], [0.75, 2.539, 18.595], [7.658, 6.391, 20.486], [6.636, 1.373, 15.676], [0.917, 1.076, 20.8], [8.045, 4.588, 24.559], [0.329, 6.334, 20.361], [5.186, 2.839, 22.552], [2.797, 8.089, 24.56], [3.624, 2.792, 19.912], [9.272, 7.67, 20.396], [-0.064, 2.837, 22.548], [9.191, 2.837, 24.136], [2.795, 4.589, 24.564], [9.922, 8.945, 16.938], [5.237, 4.587, 24.509], [9.193, 9.837, 24.139], [6.042, 10.508, 18.385], [9.19, 6.337, 24.136], [-0.011, 1.089, 24.508], [0.005, 2.643, 16.695], [1.354, 4.588, 23.035], [2.467, 9.839, 22.749], [2.506, 1.319, 19.249], [5.189, 6.338, 22.552], [6.553, 8.122, 20.936], [4.985, 3.528, 16.264], [1.23, 4.588, 20.911], [8.047, 1.09, 24.564], [3.941, 9.838, 24.138], [6.604, 1.088, 23.038], [8.596, 2.443, 20.148], [-0.022, 9.612, 20.456], [1.584, 5.375, 14.718], [8.593, 1.339, 17.256], [2.464, 2.839, 22.75], [2.468, 6.337, 22.749], [5.228, 1.782, 17.158], [5.237, 1.09, 24.51], [1.354, 1.087, 23.034], [4.691, 5.36, 15.881], [6.229, 2.65, 18.617], [7.716, 9.838, 22.755], [1.356, 8.088, 23.035], [6.569, 6.403, 18.841], [8.047, 8.085, 24.563], [-0.012, 8.089, 24.507], [6.603, 4.588, 23.035], [9.241, 5.018, 20.326], [7.697, 1.074, 19.14], [5.468, 2.986, 20.459], [8.156, 1.213, 15.736], [6.046, 6.395, 13.1], [5.791, 5.111, 12.229], [1.036, 9.984, 18.553], [1.876, 8.976, 16.436], [7.31, 7.056, 12.498], [3.533, 10.392, 20.118], [7.84, 8.464, 16.101], [2.438, 3.397, 12.233], [0.652, 0.644, 16.363], [9.859, 5.84, 17.182], [9.526, 4.337, 17.285], [8.523, 10.333, 15.183], [2.416, 8.073, 15.294], [2.927, 6.76, 15.914], [3.491, 4.859, 14.295], [3.596, 8.922, 14.74], [4.911, 7.453, 12.922], [2.616, 4.197, 10.386], [0.641, 9.809, 17.073], [5.289, 6.887, 18.167], [6.209, 5.922, 14.508], [0.318, 6.241, 18.318], [9.034, 2.292, 15.115], [8.813, 10.088, 19.612], [8.566, 6.649, 17.177], [1.456, 7.656, 14.221]]}, "run_times": ["melt and quench of 2 cells with the learned potential PET-MAD, 64 runs (171 atoms): 2,550 to 6,141 s each on 4 vCPUs (AMD EPYC, Intel Xeon).", "r²SCAN relaxation, 126 runs (171 atoms): 370 to 3,231 s each on 16 vCPUs (AMD EPYC, Intel Xeon).", "HSE06 single point, 4 runs (171 atoms): 713 to 1,000 s each on 16 vCPUs (AMD EPYC)."]}